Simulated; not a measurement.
{"formula": "CaSc2Cu4Si4", "space_group": "Immm", "property": "electric field gradients and quadrupole couplings", "method": {"name": "r²SCAN", "program": "dft", "known_error": "In our tests on 74 crystals, 83 quadrupole couplings of various elements lay typically 10% from the measured ones, and within 25% four times in five, though small ones can be far off."}, "notes": ["The gradients are for atoms at rest. Vzz is the tensor's principal value of largest size. A coupling is the size of eQVzz/h, for the isotope's tabulated quadrupole moment Q (Stone, IAEA, INDC(NDS)-0833, 2021). A site's number counts its element's sites in the structure's order."], "caution": "Some of these results are doubtful; see the notes after them.", "structure": {"cell": {"a": 3.954, "b": 6.58, "c": 13.208}, "sites": [["Ca", "2a", 0, 0, 0], ["Sc", "4j", 0.5, 0, 0.374], ["Cu", "8l", 0, 0.3069, 0.3274], ["Si", "4h", 0, 0.1765, 0.5], ["Si", "4i", 0, 0, 0.2225]], "relaxed_in": "r²SCAN", "starting_structure": "a calculated one, made by putting other elements into a structure from the Materials Project or the Crystallography Open Database and relaxing it with the learned potential PET-OMat"}, "values": {"sites": {"Ca": {"Vzz_1e21_V_per_m2": 1.39, "asymmetry": 0.16, "isotope": "43Ca", "quadrupole_coupling_size_MHz": 1.37, "highest_NQR_line_MHz": 0.294}, "Sc": {"Vzz_1e21_V_per_m2": 2.12, "asymmetry": 0.12, "isotope": "45Sc", "quadrupole_coupling_size_MHz": 11.3, "highest_NQR_line_MHz": 2.41}, "Cu": {"Vzz_1e21_V_per_m2": -1.51, "asymmetry": 0.67, "Vzz_axis": "at 31° to its shortest bond (to Si)", "isotope": "63Cu", "quadrupole_coupling_size_MHz": 8.04, "highest_NQR_line_MHz": 4.31}, "Si1": {"Vzz_1e21_V_per_m2": 1.09, "asymmetry": 0.65}, "Si2": {"Vzz_1e21_V_per_m2": 2.36, "asymmetry": 0.25}}}, "ground_state": {"method": "r²SCAN", "program": "dft", "energy_above_hull_meV_per_atom": 6, "magnetic_order": "none"}, "notes_on_the_results": {"notes": ["By Löwdin's projections, Cu's d orbitals hold 9.69 electrons, and dxy + dx²−y² − (dxz + dyz)/2 − dz² is +0.02, with z along the axis of Vzz. These counts move charge from anions to cations, so they compare only between sites with like neighbours, and to about 0.03 electron. A positive imbalance makes Vzz more positive, but uneven p orbitals, which aren't counted, often outweigh it.", "At Ca, Sc, Si1 and Si2, a coarser mesh of k-points may change the gradient by up to a quarter, or by 0.04 × 10²¹ V/m² where it is small."]}, "run_times": {"this_property": ["r²SCAN single point with electric field gradients (11 atoms, 1,080 k-points): 14 s on 16 vCPUs (AMD EPYC).", "r²SCAN single point with electric field gradients (11 atoms, 540 k-points): 26 s on 4 vCPUs (AMD EPYC).", "r²SCAN single point (11 atoms, 540 k-points): 44 s on 4 vCPUs (AMD EPYC).", "Together these used 8.4 vCPU-minutes."]}}